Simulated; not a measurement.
{"material": "amorphous Al₅₀Ca₃₄B₁₆ oxynitride with 38% N", "nominal_atomic_percent": {"Al": 23.61, "B": 7.56, "Ca": 16.06, "N": 20.06, "O": 32.72}, "how_its_cells_were_made": "The learned potential PET-MAD-S 1.6 cooled 6 melts of about 100 atoms (starting temperature 3600 to 3900 K) at 99 to 110 K/ps, with its pressure corrected to DFT's, to 45% of their starting temperature, and then to 300 K in a few ps. VASP, in r²SCAN+rVV10 without spin, then relaxed each glass's atoms and volume at 0 K. Springs kept the hot anions from pairing. So fast a quench leaves more disorder than a real glass has, and the composition may really crystallise or unmix.", "caution": "Some of these results are doubtful; see the notes after them.", "cell": "Number 5 of 6. One cell's values scatter about the glass's.", "atoms_in_the_cell": {"Al": 24, "B": 8, "Ca": 16, "N": 20, "O": 34}, "structure": {"method": "A learned potential's quench, last relaxed in r²SCAN+rVV10 by our DFT code.", "cubic_cell_side_angstrom": 10.855, "positions_angstrom": {"Al": [[5.14, 0.13, 10.27], [3.14, 3.32, 3.68], [2.07, 10.57, 7.89], [8.37, 7.9, 1.98], [5.35, 9.37, 4.51], [4.58, 5.82, 8.43], [7.58, 6.43, 7.72], [0.34, 2.69, 2.05], [9.62, 7.24, 10.02], [9.82, 0.47, 6.86], [4.15, 8.45, 8.64], [7.02, 10.75, 2.12], [4.49, 3.78, 6.19], [8.49, 4.39, 3.11], [9.12, 1.56, 4.09], [1.75, 0.36, 0.7], [10.83, 7.3, 3.95], [9.42, 10.24, 0.11], [10.68, 5.63, 1.42], [4.51, 1.85, 1.24], [7.98, 7.38, 5.0], [4.78, 1.05, 7.34], [2.47, 9.01, 2.87], [7.65, 4.42, 5.56]], "B": [[5.41, 7.68, 6.42], [3.3, 9.21, 5.8], [4.85, 4.1, 10.47], [1.0, 5.53, 9.71], [10.81, 9.95, 9.31], [9.23, 1.42, 9.02], [6.93, 10.75, 6.21], [2.12, 4.62, 7.44]], "Ca": [[1.87, 7.97, 10.51], [8.18, 2.36, 0.87], [0.13, 4.51, 4.78], [5.86, 5.74, 3.42], [7.39, 9.47, 8.67], [2.21, 0.72, 4.52], [5.19, 8.44, 1.14], [7.01, 2.87, 8.64], [9.98, 4.22, 8.43], [10.31, 10.13, 3.05], [2.45, 2.72, 9.83], [2.85, 5.63, 1.6], [5.8, 1.95, 4.34], [10.74, 7.93, 7.19], [7.37, 5.48, 0.19], [2.83, 6.59, 5.22]], "N": [[8.69, 0.75, 10.03], [3.08, 7.89, 1.61], [3.53, 9.19, 4.39], [5.83, 6.92, 7.57], [5.57, 4.68, 9.52], [6.05, 0.89, 0.87], [0.22, 10.36, 7.98], [1.11, 5.22, 0.22], [9.54, 2.01, 7.87], [8.43, 9.7, 1.5], [4.1, 3.52, 0.54], [0.18, 6.55, 9.08], [8.13, 10.57, 6.68], [3.48, 5.02, 7.1], [4.11, 8.4, 6.71], [6.14, 7.82, 5.15], [8.23, 5.67, 4.37], [5.61, 0.03, 5.83], [0.47, 10.19, 10.64], [9.48, 6.89, 0.94]], "O": [[0.92, 8.69, 3.66], [4.03, 2.01, 2.89], [9.59, 9.04, 9.5], [8.04, 6.9, 9.33], [7.62, 0.92, 3.47], [5.44, 2.63, 7.06], [3.09, 1.16, 7.92], [1.42, 3.03, 3.4], [5.94, 4.19, 5.16], [3.48, 0.72, 0.11], [8.58, 7.47, 6.67], [5.33, 9.25, 9.82], [1.15, 4.18, 6.63], [9.99, 1.52, 2.54], [8.5, 3.8, 10.1], [5.77, 0.71, 8.76], [5.86, 9.74, 2.91], [10.29, 0.71, 5.13], [0.58, 5.98, 2.98], [9.95, 4.06, 2.09], [7.12, 4.05, 2.15], [1.75, 4.62, 8.83], [2.74, 9.43, 9.0], [2.26, 10.01, 6.24], [1.84, 10.68, 2.37], [1.14, 2.03, 0.66], [9.14, 8.08, 3.74], [6.8, 7.09, 1.86], [7.98, 4.73, 7.25], [8.7, 3.19, 4.61], [3.52, 2.63, 5.25], [0.52, 6.71, 5.5], [3.59, 5.01, 3.67], [3.67, 6.94, 9.43]]}}, "density": {"method": "The volume that VASP's r²SCAN+rVV10 gave after the learned potential's quench.", "known_error": "It was 4% from the measured density (root mean square) in 45 oxide glasses and dense films.", "g_per_cm3": 2.86}, "thermal_conductivity": {"method": "Calculated by the harmonic theory of Allen and Feldman, in r²SCAN+rVV10 without spin, by our plane-wave PAW DFT code. That relaxed the cell's atoms again at its volume, to 0.003 eV/Å, and found its force constants by perturbation theory, at 500 eV and Γ. They were interpolated to 4×4×4 wavevectors, with the long-ranged forces of the Born charges. A mode's diffusivity sums its couplings to the others by the heat flux, and we gave that sum's delta function a Gaussian's standard deviation of 1.3 meV, which is four spacings of the lower half of the modes. The modes have Bose–Einstein statistics, and the structure is frozen at every temperature. Anharmonicity, the long free paths of sound waves, any electrons' heat and a film's interfaces are left out.", "known_error": "It usually reads low, and it failed its check on films. For about 55 bulk oxide glasses at room temperature, it gave a median 0.8 of the measured value, and 0.65 to 1.1 for eight in ten. About a quarter of those were measured as diffusivities, which we multiplied by our own heat capacities. For 19 oxide and nitride films the median was 0.8 too, but that range was 0.5 to 1.6, and it predicted the changes between one laboratory's films no better than assuming none. In–Zn and In–Ga–Zn oxides read 0.45 to 0.75, and no oxide of Hf or Zr could be checked. Other temperatures are nearly unchecked, and the cold values can be much lower still, as Si₃N₄'s was at 100 K.", "at_300_k_w_per_m_k": 1.04, "along_x_y_and_z_at_300_k_w_per_m_k": [1.0, 1.03, 1.08], "by_temperature_w_per_m_k": {"100 K": 0.507, "150 K": 0.723, "200 K": 0.868, "250 K": 0.967, "300 K": 1.04, "400 K": 1.12, "500 K": 1.17, "600 K": 1.2}}, "dielectric_response": {"method": "Perturbation theory in r²SCAN+rVV10 by our DFT code, on a shifted 2×2×2 mesh, with the ions' part from the harmonic modes at Γ. One soft mode can dominate that part in a cell.", "known_error": "These weren't themselves checked against measurements. In 356 oxide cells both constants were a median 2% above those of a method in VASP, whose static constant erred by about 25% against measured oxides. That one was 1.6 to 1.8 times too high for five of nine films with much La or Zr, and only 0.4 to 0.6 of the four highest measured constants, those of Nb₂O₅, SrTa₂O₆, LaLuO₃ and a bismuth borate.", "electronic_dielectric_constant": 3.34, "static_dielectric_constant": 11.6, "mean_born_charges_e": {"Al": 2.57, "B": 1.59, "Ca": 2.34, "N": -2.2, "O": -2.0}}, "notes_on_the_results": {"caution": ["In this cell, as last relaxed in r²SCAN+rVV10 by our DFT code, boron has only two neighbours within 2 Å at 3 of 8 sites. The learned potential's fast quench often leaves such atoms, which a real glass needn't have. In r²SCAN+rVV10, cells with them typically have a harmonic mode at 1,800 to 2,100 cm⁻¹, which cells without them lack."]}, "run_times": ["r²SCAN+rVV10 relaxation, perturbation theory with a field and Allen–Feldman sums in our DFT code (102 atoms): 484 s on 16 vCPUs (AMD EPYC)."]}